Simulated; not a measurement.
{"formula": "FeOCl", "space_group": "Pmmn", "property": "relaxed structure and ground state", "method": {"name": "r²SCAN+rVV10", "program": "dft", "in_general": "The crystal is relaxed with density functional theory in a plane-wave PAW code, using r²SCAN+rVV10, with spin. That is r²SCAN, a meta-GGA functional, with the nonlocal rVV10 term for dispersion forces. DFT starts from a learned potential's guess (PET-MAD or PET-OMat) where that lies near the starting structure, and from the starting structure too where the guess goes far. A few collinear magnetic orders are tried wherever a moment survives, and the relaxation keeps the starting symmetry unless such an order lowers it. All this is at 0 K, for perfectly ordered crystals, without zero-point energy, spin–orbit coupling or a Hubbard U."}, "caution": "Some of these results are doubtful; see the notes after them.", "structure": {"origin_choice": 2, "cell": {"a": 3.316, "b": 3.722, "c": 7.849}, "sites": [["Fe", "2a", 0.25, 0.25, 0.1167], ["O", "2b", 0.25, 0.75, 0.0484], ["Cl", "2b", 0.25, 0.75, 0.6687]], "relaxed_in": "r²SCAN+rVV10", "starting_structure": "a measured one from the Crystallography Open Database", "before_relaxation": {"space_group": "Pmmn", "origin_choice": 2, "cell": {"a": 3.302, "b": 3.78, "c": 7.917}, "sites": [["Fe", "2a", 0.25, 0.25, 0.1157], ["O", "2b", 0.25, 0.75, 0.0483], ["Cl", "2b", 0.25, 0.75, 0.67]]}}, "values": {"volume_Å3_per_atom": 16.15, "density_g_per_cm3": 3.68, "formation_energy_eV_per_atom": -1.469, "cohesive_energy_eV_per_atom": 4.5, "band_gap_eV": 1.27, "least_direct_gap_eV": 1.37, "magnetic_order": "antiferromagnetic", "net_spin_moment_μB_per_formula_unit": 0.0, "largest_atomic_spin_moment_μB": 3.73}, "measured": ["Measured at an unlisted temperature: a = 3.302 Å, b = 3.780 Å and c = 7.917 Å (Lind, Acta Crystallographica B 26, 1058, 1970; COD 2106381). The relaxed volume is 2.0% smaller. In the measured cell, the relaxed fractional coordinates put every atom within 0.01 Å of its measured place."], "notes_on_the_results": {"notes": ["Relaxed FeOCl: space group Pmmn, 6 atoms in the primitive cell, 16.15 Å³ per atom, 3.68 g/cm³", "Neighbours: Fe has 4 O (2 at 1.94 and 2 at 2.10 Å) and 2 Cl at 2.36 Å [FeO₄Cl₂ octahedron, angles 80 to 104°]. O has 4 Fe (2 at 1.94 and 2 at 2.10 Å). Cl has 2 Fe at 2.36 Å (89° apart). The shortest Fe–Fe distance is 3.09 Å.", "The strongest bonds, judged by their lengths, form layers, and the shortest contact between those is Cl–Cl at 3.64 Å.", "Formation energy: −1.469 eV per atom, from ferromagnetic bcc Fe (space group Im-3m), O₂ molecules and Cl₂ molecules.", "Cohesive energy: 4.50 eV per atom, from free atoms. The elements' own are Fe 4.92, O 2.85, Cl 1.31. The calculated values leave out spin–orbit coupling, which lowers the cohesive energy of this crystal by 0.03 eV per atom, to 4.47. That estimate has only the changes in the elements' own cohesive energies.", "Magnetism: antiferromagnetic, with no net moment. Spins are opposed in half of the Fe–Fe pairs at 3.09 Å and in all at 3.32 Å. The spins form alternating (110) layers, 2.5 Å apart. The pairs that O bridges at over 140° are Fe–O–Fe at 3.72 Å (148°), all opposed. The moments within atomic spheres, whose radii are about 0.4 of each atom's shortest bond and so grow with it, are Fe ±3.73 μB.", "This is the lowest state found from nine collinear starts. On the structure relaxed from parallel spins, rougher runs with fewer k-points give the states these energies in meV per Fe, by the share of Fe–Fe pairs that are opposed: this order (half at 3.09 Å, all at 3.27 Å, all at 3.84 Å, none at 6.55 Å and half at 6.58 Å), −162; half at 3.09 Å, none at 3.27 Å, all at 3.84 Å, none at 6.55 Å and half at 6.58 Å, −161; 1/4 at 3.09 Å, half at 3.27 Å, half at 3.84 Å, all at 6.55 Å and 3/4 at 6.58 Å, −95; half at 3.09 Å, all at 3.27 Å, none at 3.84 Å, none at 6.55 Å and half at 6.58 Å, −41; parallel, 0. With each relaxed and with the full k-points, this state lies 183 meV per Fe below parallel spins. The list leaves out further states, from −32 up.", "By our own fit to the orders' energies, the couplings compete. So a non-collinear order, which this search leaves out, may be lower.", "This order strains the crystal by up to 0.6%, which is averaged out in the structure above.", "Band gap (r²SCAN+rVV10): 1.27 eV, indirect. The least direct gap is 1.37 eV. That is in the zone of the magnetic cell, which is twice as large as the crystal's primitive cell and folds its bands."], "on_the_method": {"caveats": ["By our own fit to the orders' energies, the couplings compete. So a non-collinear order, which this search leaves out, may be lower."]}}, "run_times": {"this_calculation": ["r²SCAN+rVV10 single point, 13 runs: from 4 s (6 atoms, 120 k-points, light settings) to 76 s (6 atoms, 384 k-points, spin-polarised) on 4 vCPUs, summing to 4.6 min.", "r²SCAN+rVV10 single point (24 atoms, 32 k-points, spin-polarised, light settings): 9 s on 16 vCPUs (Intel Xeon).", "r²SCAN+rVV10 relaxation, 7 runs (spin-polarised): from 10 s (6 atoms, 180 k-points, 2 steps) to 65 s (12 atoms, 63 k-points, 10 steps) on 16 vCPUs, summing to 3.6 min.", "r²SCAN+rVV10 single point with band energies, 3 runs (12 atoms, 192 k-points, spin-polarised): from 16 s (bands at 124 k-points) to 21 s (bands at 15 k-points) on 16 vCPUs (AMD EPYC), summing to 56 s.", "Together these used 94 vCPU-minutes."]}}